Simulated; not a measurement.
{"formula": "K2Ru(NO)(NO2)2Cl3", "space_group": "P2_1/m", "property": "spin–orbit splittings at the band edges", "method": {"name": "r²SCAN with spin–orbit coupling", "program": "dft", "known_error": "In our tests on 11 semiconductors with no atom heavier than tellurium, r²SCAN's split-off energies were typically 5% under the measured ones (in Carrier and Wei, arXiv:cond-mat/0403409), while its gaps are usually too narrow, and its spin splittings have had only one test against measurement (Sakano et al., arXiv:1205.3005)."}, "notes": ["The bands, and so the gap, were made self-consistent with spin–orbit coupling, with no atom moved.", "The crystal has an inversion, which with time reversal keeps every level twofold, so no band's spins are split.", "Coordinates of k are in the reciprocal axes of the conventional cell.", "The remaining notes are on the crystal's structure and ground state.", "The gap in r²SCAN is typically 20 to 30% too narrow, by our tests."], "structure": {"cell": {"a": 6.897, "b": 7.653, "c": 10.322, "beta": 102.59}, "sites": [["K", "2e", 0.1047, 0.25, 0.1308], ["K", "2e", 0.7152, 0.25, 0.469], ["Ru", "2e", 0.385, 0.25, 0.7642], ["N", "2e", 0.5014, 0.25, 0.9311], ["N", "4f", 0.1953, 0.0565, 0.803], ["Cl", "2e", 0.208, 0.25, 0.5441], ["Cl", "4f", 0.4, 0.5258, 0.294], ["O", "2e", 0.5629, 0.25, 0.0434], ["O", "4f", 0.1304, 0.5561, 0.7206], ["O", "4f", 0.1542, 0.0526, 0.9141]], "relaxed_in": "r²SCAN", "starting_structure": "a measured one from the Crystallography Open Database"}, "values": {"r²SCAN_gap_without_the_coupling_eV": 2.44, "r²SCAN_gap_with_the_coupling_eV": 2.43, "valence_top_at": "near k = (0.5, 0.42, 0)", "conduction_bottom_at": "zone-boundary point k = (0, 0, 0.5)", "valence_spin_splitting_meV": 0, "valence_spin_splitting_coefficient_α_eV_Å": 0, "conduction_spin_splitting_meV": 0, "conduction_spin_splitting_coefficient_α_eV_Å": 0}, "ground_state": {"method": "r²SCAN", "program": "dft", "energy_above_hull_meV_per_atom": 37, "magnetic_order": "none"}, "notes_on_the_results": {"notes": ["Without the coupling, neither edge is a threefold level that lies clear of the other bands, so no split-off energy is given.", "The remaining notes are on the crystal's structure and ground state.", "The crystal's relaxation began in space group P-1 with 28 atoms in the primitive cell, and ended within 0.03 Å of the higher symmetry of space group P2_1/m."]}, "run_times": {"this_property": ["r²SCAN+SOC single point with band energies (28 atoms, 18 k-points, with a search for the band edges over many further k-points): 30 s on 16 vCPUs (AMD EPYC)."]}}